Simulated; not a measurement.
{"formula": "MgCdTe2", "space_group": "P3m1", "property": "spin–orbit splittings at the band edges", "method": {"name": "r²SCAN with spin–orbit coupling", "program": "dft", "known_error": "In our tests on 11 semiconductors with no atom heavier than tellurium, r²SCAN's split-off energies were typically 5% under the measured ones (in Carrier and Wei, arXiv:cond-mat/0403409), while its gaps are usually too narrow, and its spin splittings have had only one test against measurement (Sakano et al., arXiv:1205.3005)."}, "notes": ["The bands, and so the gap, were made self-consistent with spin–orbit coupling, with no atom moved.", "Coordinates of k are in the reciprocal axes of the conventional cell.", "The remaining notes are on the crystal's structure and ground state.", "The gap in r²SCAN+rVV10 is typically 20 to 30% too narrow, by our tests.", "With spin–orbit coupling a gap in r²SCAN+rVV10 is usually too narrow, so it needn't be nearer the real one than the gap without."], "caution": "The crystal's structure or ground state is in some doubt; see the notes after the results.", "structure": {"cell": {"a": 4.405, "c": 7.344}, "sites": [["Mg", "1a", 0, 0, 0], ["Cd", "1b", "1/3", "2/3", 0.4666], ["Te", "1b", "1/3", "2/3", 0.841], ["Te", "1c", "2/3", "1/3", 0.2866]], "relaxed_in": "r²SCAN+rVV10", "starting_structure": "a calculated one from the Alexandria database"}, "values": {"r²SCAN_gap_without_the_coupling_eV": 1.56, "r²SCAN_gap_with_the_coupling_eV": 1.29, "valence_top_at": "Γ", "conduction_bottom_at": "near k = (0.46, 0, 0.36)", "valence_spin_splitting_meV": 0, "valence_spin_splitting_coefficient_α_eV_Å": "under 0.05", "conduction_spin_splitting_meV": 19}, "ground_state": {"method": "r²SCAN+rVV10", "program": "dft", "energy_above_hull_meV_per_atom": 77, "magnetic_order": "none"}, "notes_on_the_results": {"notes": ["Without the coupling, the valence edge at Γ has three levels within 62 meV. With it, the second pair of levels there lies 48 meV lower than the first, and the third 625 meV lower. The closest fit to one threefold level has a split-off energy of 599 meV. That doesn't count as a value, since without the coupling another level lies 591 meV lower, and the coupling here may be strong enough to mingle the two.", "Without the coupling, the conduction edge isn't a threefold level that lies clear of the other bands, so it gets no split-off energy.", "Spins at the valence edge: the band's two branches lie within 1 meV of each other. Near Γ they have no splitting that is linear in k, or one with a coefficient under 0.05 eV Å. The fit gives about 0.017, which is too small to be resolved here.", "Spins at the conduction edge: the band's two branches lie 19 meV apart. The edge lies 0.135 Å⁻¹ from L, where time reversal makes them meet, and 55 meV lower than the band there. That is more than the splitting, so the edge has been moved by something else, and no linear coefficient describes it. Close to L the band's branches part by 2αk, with α of 0.24 eV Å roughly along [3 1 −2], 0.20 along [0 1 0], and next to nothing at right angles to both, which doesn't count as the edge's.", "The remaining notes are on the crystal's structure and ground state.", "Another structure of this formula, one from the Materials Project in space group R3m, lies 75 meV per atom below the crystal."]}, "run_times": {"this_property": ["r²SCAN single point, 2 runs (4 atoms): 7 s (75 k-points) and 10 s (375 k-points) on 4 vCPUs (AMD EPYC).", "r²SCAN single point with band energies, 3 runs (4 atoms, 75 k-points): from 7 s (bands at 31 k-points) to 13 s (bands at 69 k-points) on 4 vCPUs (AMD EPYC), summing to 29 s.", "r²SCAN+SOC single point with band energies (4 atoms, 75 k-points, with a search for the band edges over many further k-points): 13 s on 16 vCPUs (AMD EPYC).", "Together these used 6.5 vCPU-minutes."]}}